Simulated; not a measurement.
{"material": "amorphous Zr₀.₇Al₀.₃O₁.₈₅ on GaN", "family": "amorphous insulators on GaN and silicon carbide", "design": {"channel": "GaN", "host": "Zr", "guest": "Al", "share": 0.3, "nitrogen": 0}, "what": "one periodic stack of amorphous Zr₀.₇Al₀.₃O₁.₈₅ and GaN(0001), with two interfaces", "formula": "Al12Ga120Zr28H18N120O83", "method": "Quenched from the melt with the learned potential PET-MAD, and partly relaxed in r²SCAN with the channel's inner planes held. The barriers use this stack's line-up, HSE06 edges for the channel, and dielectric-dependent PBE0 edges for the vibrating glass. The channel is two mirrored halves, whose backs are capped with hydrogen and face each other across a gap.", "check_against_measurements": {"summary": "Barriers for holes were compared with 18 photoemission values from three groups, mostly of simple oxides on GaN. A change of insulator within one group's values was 0.63 eV off, against 1.03 eV for predicting no change, but among the metal oxides alone it was hardly better than predicting no change. Barriers for electrons failed the same check (1.6 eV off, no better than no change), and oxynitrides, the interface's own dipole and the other properties are unchecked.", "properties": {"barrier for holes": {"bar": "missed, with an error in a change of 0.63 eV, where 0.5 was allowed and predicting no change gives 1.03", "least_change_taken_as_resolved": "0.65 eV"}}, "failed": {"barrier for electrons": "an error in a change of 1.63 eV, against a bar of 0.50 and 1.60 for predicting no change"}}, "caveats": ["The hybrid's gaps of these glasses can miss those of real films by about 2 eV either way. Silica's is 9.9 eV against a measured 8.9 (Afanas'ev and Stesmans, 2000), and MgO's barriers on GaN are 2.3 eV for holes and 0.1 for electrons, against a measured 1.2 and 2.8 (Supardan and colleagues, 2019)."], "caution": "Some of these results are doubtful; see the notes after them.", "against_photoemission": "This very pair wasn't compared. In the check's ZrO₂ on GaN, the insulator's conduction edge over the channel's valence edge is 0.32 eV below one group's measured value, and the barrier for holes is 0.75 eV above one group's measured value. This design may miss by another amount.", "quench_ps": 13.8, "barriers_ev": {"electrons": 1.848, "holes": 1.029}, "r2scan_gap_at_one_k_point_ev": 2.39, "largest_force_left_ev_angstrom": 0.05, "structure_from_learned_potential": {"lattice_angstrom": [[9.567, 5.524, 0.0], [-9.567, 5.524, 0.0], [0.0, 0.0, 45.871]], "sites_fractional": [["Ga", 0.0004, 0.4999, 0.6135], ["Ga", 0.1665, 0.8352, 0.6094], ["Ga", 0.002, 0.9983, 0.6105], ["Ga", 0.1684, 0.3294, 0.6114], ["Ga", 0.3357, 0.6652, 0.6115], ["Ga", 0.3328, 0.1628, 0.6115], ["Ga", 0.5028, 0.499, 0.6131], ["Ga", 0.6709, 0.8347, 0.6107], ["Ga", 0.4964, 0.9947, 0.6112], ["Ga", 0.6698, 0.33, 0.6109], ["Ga", 0.8317, 0.6669, 0.612], ["Ga", 0.8354, 0.1611, 0.6097], ["N", 0.1673, 0.6649, 0.5989], ["N", 0.3353, 0.0005, 0.5964], ["N", 0.1687, 0.1646, 0.597], ["N", 0.3357, 0.4978, 0.5981], ["N", 0.5011, 0.8309, 0.5973], ["N", 0.5022, 0.3317, 0.5986], ["N", 0.6646, 0.6648, 0.5978], ["N", 0.8362, 0.9977, 0.5961], ["N", 0.666, 0.1615, 0.5976], ["N", 0.8342, 0.4999, 0.5983], ["N", 0.9968, 0.8303, 0.5964], ["N", 0.0028, 0.334, 0.5981], ["Ga", 0.1665, 0.6659, 0.5555], ["Ga", 0.3339, 0.0006, 0.5545], ["Ga", 0.167, 0.1664, 0.5548], ["Ga", 0.3341, 0.4997, 0.5555], ["Ga", 0.5002, 0.833, 0.555], ["Ga", 0.5002, 0.3333, 0.5555], ["Ga", 0.6663, 0.6662, 0.5553], ["Ga", 0.8338, 0.9996, 0.5543], ["Ga", 0.6661, 0.1657, 0.555], ["Ga", 0.8339, 0.5005, 0.5555], ["Ga", 0.999, 0.8329, 0.5546], ["Ga", 0.0009, 0.334, 0.5554], ["N", 0.0, 0.5, 0.5411], ["N", 0.1667, 0.8333, 0.5411], ["N", 0.0, 0.0, 0.5411], ["N", 0.1667, 0.3333, 0.5411], ["N", 0.3333, 0.6667, 0.5411], ["N", 0.3333, 0.1667, 0.5411], ["N", 0.5, 0.5, 0.5411], ["N", 0.6667, 0.8333, 0.5411], ["N", 0.5, 0.0, 0.5411], ["N", 0.6667, 0.3333, 0.5411], ["N", 0.8333, 0.6667, 0.5411], ["N", 0.8333, 0.1667, 0.5411], ["Ga", 0.0, 0.5, 0.4984], ["Ga", 0.1667, 0.8333, 0.4984], ["Ga", 0.0, 0.0, 0.4984], ["Ga", 0.1667, 0.3333, 0.4984], ["Ga", 0.3333, 0.6667, 0.4984], ["Ga", 0.3333, 0.1667, 0.4984], ["Ga", 0.5, 0.5, 0.4984], ["Ga", 0.6667, 0.8333, 0.4984], ["Ga", 0.5, 0.0, 0.4984], ["Ga", 0.6667, 0.3333, 0.4984], ["Ga", 0.8333, 0.6667, 0.4984], ["Ga", 0.8333, 0.1667, 0.4984], ["N", 0.1667, 0.6667, 0.4845], ["N", 0.3333, 1.0, 0.4845], ["N", 0.1667, 0.1667, 0.4845], ["N", 0.3333, 0.5, 0.4845], ["N", 0.5, 0.8333, 0.4845], ["N", 0.5, 0.3333, 0.4845], ["N", 0.6667, 0.6667, 0.4845], ["N", 0.8333, 1.0, 0.4845], ["N", 0.6667, 0.1667, 0.4845], ["N", 0.8333, 0.5, 0.4845], ["N", 0.0, 0.8333, 0.4845], ["N", 1.0, 0.3333, 0.4845], ["Ga", 0.1667, 0.6667, 0.4418], ["Ga", 0.3333, 1.0, 0.4418], ["Ga", 0.1667, 0.1667, 0.4418], ["Ga", 0.3333, 0.5, 0.4418], ["Ga", 0.5, 0.8333, 0.4418], ["Ga", 0.5, 0.3333, 0.4418], ["Ga", 0.6667, 0.6667, 0.4418], ["Ga", 0.8333, 1.0, 0.4418], ["Ga", 0.6667, 0.1667, 0.4418], ["Ga", 0.8333, 0.5, 0.4418], ["Ga", 0.0, 0.8333, 0.4418], ["Ga", 1.0, 0.3333, 0.4418], ["N", 0.0, 0.5, 0.4279], ["N", 0.1667, 0.8333, 0.4279], ["N", 0.0, 0.0, 0.4279], ["N", 0.1667, 0.3333, 0.4279], ["N", 0.3333, 0.6667, 0.4279], ["N", 0.3333, 0.1667, 0.4279], ["N", 0.5, 0.5, 0.4279], ["N", 0.6667, 0.8333, 0.4279], ["N", 0.5, 0.0, 0.4279], ["N", 0.6667, 0.3333, 0.4279], ["N", 0.8333, 0.6667, 0.4279], ["N", 0.8333, 0.1667, 0.4279], ["Ga", 0.0, 0.5, 0.3852], ["Ga", 0.1667, 0.8333, 0.3852], ["Ga", 0.0, 0.0, 0.3852], ["Ga", 0.1667, 0.3333, 0.3852], ["Ga", 0.3333, 0.6667, 0.3852], ["Ga", 0.3333, 0.1667, 0.3852], ["Ga", 0.5, 0.5, 0.3852], ["Ga", 0.6667, 0.8333, 0.3852], ["Ga", 0.5, 0.0, 0.3852], ["Ga", 0.6667, 0.3333, 0.3852], ["Ga", 0.8333, 0.6667, 0.3852], ["Ga", 0.8333, 0.1667, 0.3852], ["N", 0.1667, 0.6667, 0.3712], ["N", 0.3333, 1.0, 0.3712], ["N", 0.1667, 0.1667, 0.3712], ["N", 0.3333, 0.5, 0.3712], ["N", 0.5, 0.8333, 0.3712], ["N", 0.5, 0.3333, 0.3712], ["N", 0.6667, 0.6667, 0.3712], ["N", 0.8333, 1.0, 0.3712], ["N", 0.6667, 0.1667, 0.3712], ["N", 0.8333, 0.5, 0.3712], ["N", 0.0, 0.8333, 0.3712], ["N", 1.0, 0.3333, 0.3712], ["H", 0.3333, 1.0, 0.349], ["H", 0.1667, 0.1667, 0.349], ["H", 0.3333, 0.5, 0.349], ["H", 0.5, 0.8333, 0.349], ["H", 0.6667, 0.6667, 0.349], ["H", 0.6667, 0.1667, 0.349], ["H", 0.8333, 0.5, 0.349], ["H", 0.0, 0.8333, 0.349], ["H", 1.0, 0.3333, 0.349], ["Ga", 0.0047, 0.5037, 0.0006], ["Ga", 0.1655, 0.8344, 0.9993], ["Ga", 0.0004, 0.0007, 0.9992], ["Ga", 0.1663, 0.3324, 0.9993], ["Ga", 0.335, 0.6691, 0.0012], ["Ga", 0.333, 0.1696, 0.9982], ["Ga", 0.5013, 0.5, 0.0002], ["Ga", 0.6722, 0.8345, 0.9997], ["Ga", 0.5019, 0.0003, 0.0016], ["Ga", 0.6627, 0.3295, 0.0033], ["Ga", 0.8345, 0.6702, 0.9982], ["Ga", 0.8335, 0.1692, 0.9995], ["N", 0.1689, 0.6683, 0.0149], ["N", 0.3345, 0.0033, 0.0127], ["N", 0.1659, 0.167, 0.0135], ["N", 0.333, 0.4999, 0.013], ["N", 0.5033, 0.833, 0.0144], ["N", 0.4971, 0.3327, 0.015], ["N", 0.6676, 0.6665, 0.0138], ["N", 0.8342, 0.0035, 0.0135], ["N", 0.6681, 0.1663, 0.0152], ["N", 0.8347, 0.5015, 0.0125], ["N", 0.9985, 0.8331, 0.0139], ["N", 0.0016, 0.3346, 0.0138], ["Ga", 0.1671, 0.6672, 0.0569], ["Ga", 0.3331, 0.0007, 0.0559], ["Ga", 0.1665, 0.1665, 0.0561], ["Ga", 0.3332, 0.4998, 0.0563], ["Ga", 0.5009, 0.8331, 0.0568], ["Ga", 0.4986, 0.3328, 0.057], ["Ga", 0.6671, 0.6668, 0.0563], ["Ga", 0.8336, 0.0006, 0.0562], ["Ga", 0.6674, 0.1663, 0.0573], ["Ga", 0.8342, 0.5013, 0.0562], ["Ga", 0.9997, 0.8331, 0.0562], ["Ga", 0.0004, 0.3333, 0.0564], ["N", 0.0, 0.5, 0.0706], ["N", 0.1667, 0.8333, 0.0706], ["N", 0.0, 0.0, 0.0706], ["N", 0.1667, 0.3333, 0.0706], ["N", 0.3333, 0.6667, 0.0706], ["N", 0.3333, 0.1667, 0.0706], ["N", 0.5, 0.5, 0.0706], ["N", 0.6667, 0.8333, 0.0706], ["N", 0.5, 0.0, 0.0706], ["N", 0.6667, 0.3333, 0.0706], ["N", 0.8333, 0.6667, 0.0706], ["N", 0.8333, 0.1667, 0.0706], ["Ga", 0.0, 0.5, 0.1132], ["Ga", 0.1667, 0.8333, 0.1132], ["Ga", 0.0, 0.0, 0.1132], ["Ga", 0.1667, 0.3333, 0.1132], ["Ga", 0.3333, 0.6667, 0.1132], ["Ga", 0.3333, 0.1667, 0.1132], ["Ga", 0.5, 0.5, 0.1132], ["Ga", 0.6667, 0.8333, 0.1132], ["Ga", 0.5, 0.0, 0.1132], ["Ga", 0.6667, 0.3333, 0.1132], ["Ga", 0.8333, 0.6667, 0.1132], ["Ga", 0.8333, 0.1667, 0.1132], ["N", 0.1667, 0.6667, 0.1272], ["N", 0.3333, 1.0, 0.1272], ["N", 0.1667, 0.1667, 0.1272], ["N", 0.3333, 0.5, 0.1272], ["N", 0.5, 0.8333, 0.1272], ["N", 0.5, 0.3333, 0.1272], ["N", 0.6667, 0.6667, 0.1272], ["N", 0.8333, 1.0, 0.1272], ["N", 0.6667, 0.1667, 0.1272], ["N", 0.8333, 0.5, 0.1272], ["N", 0.0, 0.8333, 0.1272], ["N", 1.0, 0.3333, 0.1272], ["Ga", 0.1667, 0.6667, 0.1699], ["Ga", 0.3333, 1.0, 0.1699], ["Ga", 0.1667, 0.1667, 0.1699], ["Ga", 0.3333, 0.5, 0.1699], ["Ga", 0.5, 0.8333, 0.1699], ["Ga", 0.5, 0.3333, 0.1699], ["Ga", 0.6667, 0.6667, 0.1699], ["Ga", 0.8333, 1.0, 0.1699], ["Ga", 0.6667, 0.1667, 0.1699], ["Ga", 0.8333, 0.5, 0.1699], ["Ga", 0.0, 0.8333, 0.1699], ["Ga", 1.0, 0.3333, 0.1699], ["N", 0.0, 0.5, 0.1838], ["N", 0.1667, 0.8333, 0.1838], ["N", 0.0, 0.0, 0.1838], ["N", 0.1667, 0.3333, 0.1838], ["N", 0.3333, 0.6667, 0.1838], ["N", 0.3333, 0.1667, 0.1838], ["N", 0.5, 0.5, 0.1838], ["N", 0.6667, 0.8333, 0.1838], ["N", 0.5, 0.0, 0.1838], ["N", 0.6667, 0.3333, 0.1838], ["N", 0.8333, 0.6667, 0.1838], ["N", 0.8333, 0.1667, 0.1838], ["Ga", 0.0, 0.5, 0.2265], ["Ga", 0.1667, 0.8333, 0.2265], ["Ga", 0.0, 0.0, 0.2265], ["Ga", 0.1667, 0.3333, 0.2265], ["Ga", 0.3333, 0.6667, 0.2265], ["Ga", 0.3333, 0.1667, 0.2265], ["Ga", 0.5, 0.5, 0.2265], ["Ga", 0.6667, 0.8333, 0.2265], ["Ga", 0.5, 0.0, 0.2265], ["Ga", 0.6667, 0.3333, 0.2265], ["Ga", 0.8333, 0.6667, 0.2265], ["Ga", 0.8333, 0.1667, 0.2265], ["N", 0.1667, 0.6667, 0.2404], ["N", 0.3333, 1.0, 0.2404], ["N", 0.1667, 0.1667, 0.2404], ["N", 0.3333, 0.5, 0.2404], ["N", 0.5, 0.8333, 0.2404], ["N", 0.5, 0.3333, 0.2404], ["N", 0.6667, 0.6667, 0.2404], ["N", 0.8333, 1.0, 0.2404], ["N", 0.6667, 0.1667, 0.2404], ["N", 0.8333, 0.5, 0.2404], ["N", 0.0, 0.8333, 0.2404], ["N", 1.0, 0.3333, 0.2404], ["H", 0.3333, 1.0, 0.2627], ["H", 0.1667, 0.1667, 0.2627], ["H", 0.3333, 0.5, 0.2627], ["H", 0.5, 0.8333, 0.2627], ["H", 0.6667, 0.6667, 0.2627], ["H", 0.6667, 0.1667, 0.2627], ["H", 0.8333, 0.5, 0.2627], ["H", 0.0, 0.8333, 0.2627], ["H", 1.0, 0.3333, 0.2627], ["O", 0.8042, 0.913, 0.848], ["O", 0.8024, 0.6573, 0.9573], ["O", 0.6876, 0.8683, 0.6506], ["O", 0.8444, 0.8646, 0.6928], ["Zr", 0.039, 0.7043, 0.8796], ["O", 0.9467, 0.7714, 0.905], ["Zr", 0.4263, 0.651, 0.8184], ["Zr", 0.6916, 0.6513, 0.6898], ["O", 0.5877, 0.905, 0.7531], ["O", 0.1792, 0.6822, 0.9084], ["O", 0.9573, 0.4959, 0.8632], ["O", 0.5179, 0.4918, 0.6541], ["O", 0.2362, 0.8397, 0.8637], ["O", 0.2233, 0.9683, 0.7963], ["Zr", 0.5181, 0.3154, 0.6764], ["O", 0.5223, 0.8751, 0.911], ["Zr", 0.3145, 0.9636, 0.6814], ["Zr", 0.9775, 0.2387, 0.7286], ["O", 0.1638, 0.479, 0.7031], ["O", 0.4271, 0.8953, 0.707], ["O", 0.4907, 0.1429, 0.9109], ["O", 0.4936, 0.15, 0.7012], ["O", 0.1823, 0.3127, 0.7464], ["Al", 0.8434, 0.3449, 0.887], ["Zr", 0.694, 0.944, 0.8781], ["O", 0.2542, 0.4888, 0.8], ["O", 0.5488, 0.2727, 0.8152], ["Zr", 0.8154, 0.7638, 0.8279], ["Al", 0.834, 0.3051, 0.6643], ["Zr", 0.7385, 0.8574, 0.7636], ["O", 0.6979, 0.5816, 0.8508], ["O", 0.009, 0.2842, 0.7903], ["O", 0.3339, 0.1636, 0.6524], ["Zr", 0.6023, 0.0724, 0.7268], ["O", 0.1978, 0.3232, 0.6512], ["O", 0.6293, 0.3044, 0.9633], ["Zr", 0.5213, 0.8373, 0.6768], ["O", 0.0457, 0.5105, 0.9599], ["O", 0.3545, 0.6573, 0.652], ["Al", 0.3207, 0.284, 0.7351], ["Zr", 0.5379, 0.5867, 0.8814], ["O", 0.1576, 0.3384, 0.9572], ["O", 0.2499, 0.6261, 0.845], ["O", 0.5155, 0.9658, 0.8607], ["O", 0.8452, 0.2132, 0.9596], ["O", 0.375, 0.5817, 0.9004], ["O", 0.962, 0.5224, 0.7424], ["O", 0.8463, 0.3508, 0.8119], ["Al", 0.0061, 0.3464, 0.9448], ["O", 0.6666, 0.8294, 0.959], ["O", 0.9786, 0.9792, 0.9602], ["O", 0.1588, 0.8708, 0.6475], ["O", 0.5413, 0.9969, 0.9621], ["Zr", 0.0777, 0.9821, 0.7665], ["O", 0.324, 0.3103, 0.697], ["Al", 0.1793, 0.6788, 0.9467], ["O", 0.2058, 0.2496, 0.8964], ["Zr", 0.024, 0.5533, 0.7016], ["Zr", 0.8612, 0.625, 0.7519], ["O", 0.1507, 0.8044, 0.961], ["O", 0.4547, 0.9536, 0.6507], ["O", 0.8807, 0.639, 0.7023], ["Zr", 0.5077, 0.1386, 0.8687], ["O", 0.1506, 0.7625, 0.6945], ["O", 0.7006, 0.0096, 0.6969], ["O", 0.9328, 0.0429, 0.7497], ["Zr", 0.317, 0.4921, 0.6789], ["O", 0.2582, 0.1118, 0.7469], ["O", 0.3462, 0.7023, 0.9601], ["O", 0.4115, 0.472, 0.8445], ["O", 0.7358, 0.1491, 0.8938], ["O", 0.4985, 0.48, 0.9601], ["O", 0.0692, 0.2739, 0.8525], ["O", 0.5252, 0.7449, 0.8569], ["O", 0.0283, 0.8092, 0.7479], ["O", 0.3975, 0.8206, 0.8037], ["O", 0.6791, 0.3115, 0.6521], ["O", 0.1649, 0.0182, 0.693], ["Zr", 0.7267, 0.4327, 0.8267], ["O", 0.4516, 0.3499, 0.7614], ["Al", 0.1614, 0.1603, 0.6728], ["O", 0.9993, 0.7672, 0.8396], ["O", 0.3417, 0.1542, 0.8557], ["Al", 0.0288, 0.2089, 0.8899], ["Al", 0.5418, 0.9602, 0.7863], ["O", 0.9917, 0.3326, 0.9065], ["Zr", 0.0015, 0.8269, 0.679], ["O", 0.3155, 0.1948, 0.9589], ["Al", 0.8484, 0.0147, 0.6729], ["Zr", 0.2621, 0.2744, 0.8494], ["Zr", 0.3586, 0.7511, 0.8816], ["Al", 0.1807, 0.3245, 0.7844], ["O", 0.8724, 0.3205, 0.7011], ["O", 0.6181, 0.457, 0.7055], ["O", 0.0079, 0.1558, 0.6936], ["Zr", 0.6711, 0.472, 0.9387], ["O", 0.7829, 0.3931, 0.9186], ["O", 0.6182, 0.7319, 0.7989], ["O", 0.6934, 0.3163, 0.8642], ["O", 0.5031, 0.0796, 0.7674], ["O", 0.7911, 0.1933, 0.7509], ["O", 0.6871, 0.7666, 0.9008], ["Zr", 0.0633, 0.4555, 0.8244], ["Al", 0.5163, 0.8332, 0.9477], ["Zr", 0.2038, 0.8034, 0.8194], ["O", 0.726, 0.7033, 0.7391], ["O", 0.5055, 0.6593, 0.6964], ["Zr", 0.6504, 0.1645, 0.9339], ["O", 0.0044, 0.0204, 0.6505], ["O", 0.7052, 0.0453, 0.8026], ["Zr", 0.4007, 0.1805, 0.7846], ["O", 0.2295, 0.2178, 0.8039], ["O", 0.9726, 0.4745, 0.6537], ["O", 0.0799, 0.6185, 0.8031], ["O", 0.8974, 0.8736, 0.7909], ["O", 0.7907, 0.5821, 0.7941], ["Al", 0.8255, 0.2087, 0.7897], ["O", 0.8372, 0.1588, 0.6499], ["Zr", 0.86, 0.8613, 0.9295], ["O", 0.829, 0.6904, 0.6514], ["O", 0.5213, 0.4267, 0.9075], ["O", 0.9002, 0.0351, 0.9014], ["Zr", 0.3249, 0.3373, 0.9343]]}, "structure_after_r2scan": {"lattice_angstrom": [[9.567, 5.524, 0.0], [-9.567, 5.524, 0.0], [0.0, 0.0, 45.871]], "sites_fractional": [["Ga", 0.0004, 0.5, 0.6139], ["Ga", 0.1663, 0.8351, 0.6095], ["Ga", 0.002, 0.9987, 0.6105], ["Ga", 0.1686, 0.3297, 0.6116], ["Ga", 0.3367, 0.6655, 0.6112], ["Ga", 0.3328, 0.163, 0.6117], ["Ga", 0.5034, 0.4986, 0.6134], ["Ga", 0.6713, 0.8359, 0.6106], ["Ga", 0.4963, 0.995, 0.6113], ["Ga", 0.6698, 0.3297, 0.6115], ["Ga", 0.832, 0.667, 0.6122], ["Ga", 0.8355, 0.1615, 0.6101], ["N", 0.1675, 0.6648, 0.599], ["N", 0.3351, 0.0005, 0.5965], ["N", 0.169, 0.165, 0.597], ["N", 0.3363, 0.4976, 0.5982], ["N", 0.5018, 0.832, 0.5972], ["N", 0.5028, 0.3317, 0.5988], ["N", 0.6648, 0.6653, 0.598], ["N", 0.8368, 0.9988, 0.5961], ["N", 0.6662, 0.1618, 0.5978], ["N", 0.8341, 0.4997, 0.5985], ["N", 0.997, 0.8307, 0.5966], ["N", 0.0029, 0.3344, 0.5983], ["Ga", 0.1664, 0.6658, 0.5556], ["Ga", 0.334, 0.0007, 0.5546], ["Ga", 0.1671, 0.1665, 0.5549], ["Ga", 0.3342, 0.4995, 0.5555], ["Ga", 0.5003, 0.8334, 0.5549], ["Ga", 0.5003, 0.3333, 0.5557], ["Ga", 0.6662, 0.6662, 0.5554], ["Ga", 0.8339, 0.9998, 0.5543], ["Ga", 0.6662, 0.1658, 0.5551], ["Ga", 0.8338, 0.5004, 0.5556], ["Ga", 0.9989, 0.8329, 0.5547], ["Ga", 0.001, 0.3342, 0.5555], ["N", 0.0, 0.5, 0.5411], ["N", 0.1667, 0.8333, 0.5411], ["N", 0.0, 0.0, 0.5411], ["N", 0.1667, 0.3333, 0.5411], ["N", 0.3333, 0.6667, 0.5411], ["N", 0.3333, 0.1667, 0.5411], ["N", 0.5, 0.5, 0.5411], ["N", 0.6667, 0.8333, 0.5411], ["N", 0.5, 0.0, 0.5411], ["N", 0.6667, 0.3333, 0.5411], ["N", 0.8333, 0.6667, 0.5411], ["N", 0.8333, 0.1667, 0.5411], ["Ga", 0.0, 0.5, 0.4984], ["Ga", 0.1667, 0.8333, 0.4984], ["Ga", 0.0, 0.0, 0.4984], ["Ga", 0.1667, 0.3333, 0.4984], ["Ga", 0.3333, 0.6667, 0.4984], ["Ga", 0.3333, 0.1667, 0.4984], ["Ga", 0.5, 0.5, 0.4984], ["Ga", 0.6667, 0.8333, 0.4984], ["Ga", 0.5, 0.0, 0.4984], ["Ga", 0.6667, 0.3333, 0.4984], ["Ga", 0.8333, 0.6667, 0.4984], ["Ga", 0.8333, 0.1667, 0.4984], ["N", 0.1667, 0.6667, 0.4845], ["N", 0.3333, 1.0, 0.4845], ["N", 0.1667, 0.1667, 0.4845], ["N", 0.3333, 0.5, 0.4845], ["N", 0.5, 0.8333, 0.4845], ["N", 0.5, 0.3333, 0.4845], ["N", 0.6667, 0.6667, 0.4845], ["N", 0.8333, 1.0, 0.4845], ["N", 0.6667, 0.1667, 0.4845], ["N", 0.8333, 0.5, 0.4845], ["N", 0.0, 0.8333, 0.4845], ["N", 1.0, 0.3333, 0.4845], ["Ga", 0.1667, 0.6667, 0.4418], ["Ga", 0.3333, 1.0, 0.4418], ["Ga", 0.1667, 0.1667, 0.4418], ["Ga", 0.3333, 0.5, 0.4418], ["Ga", 0.5, 0.8333, 0.4418], ["Ga", 0.5, 0.3333, 0.4418], ["Ga", 0.6667, 0.6667, 0.4418], ["Ga", 0.8333, 1.0, 0.4418], ["Ga", 0.6667, 0.1667, 0.4418], ["Ga", 0.8333, 0.5, 0.4418], ["Ga", 0.0, 0.8333, 0.4418], ["Ga", 1.0, 0.3333, 0.4418], ["N", 0.0, 0.5, 0.4279], ["N", 0.1667, 0.8333, 0.4279], ["N", 0.0, 0.0, 0.4279], ["N", 0.1667, 0.3333, 0.4279], ["N", 0.3333, 0.6667, 0.4279], ["N", 0.3333, 0.1667, 0.4279], ["N", 0.5, 0.5, 0.4279], ["N", 0.6667, 0.8333, 0.4279], ["N", 0.5, 0.0, 0.4279], ["N", 0.6667, 0.3333, 0.4279], ["N", 0.8333, 0.6667, 0.4279], ["N", 0.8333, 0.1667, 0.4279], ["Ga", 0.0, 0.5, 0.3852], ["Ga", 0.1667, 0.8333, 0.3852], ["Ga", 0.0, 0.0, 0.3852], ["Ga", 0.1667, 0.3333, 0.3852], ["Ga", 0.3333, 0.6667, 0.3852], ["Ga", 0.3333, 0.1667, 0.3852], ["Ga", 0.5, 0.5, 0.3852], ["Ga", 0.6667, 0.8333, 0.3852], ["Ga", 0.5, 0.0, 0.3852], ["Ga", 0.6667, 0.3333, 0.3852], ["Ga", 0.8333, 0.6667, 0.3852], ["Ga", 0.8333, 0.1667, 0.3852], ["N", 0.1667, 0.6667, 0.3712], ["N", 0.3333, 1.0, 0.3712], ["N", 0.1667, 0.1667, 0.3712], ["N", 0.3333, 0.5, 0.3712], ["N", 0.5, 0.8333, 0.3712], ["N", 0.5, 0.3333, 0.3712], ["N", 0.6667, 0.6667, 0.3712], ["N", 0.8333, 1.0, 0.3712], ["N", 0.6667, 0.1667, 0.3712], ["N", 0.8333, 0.5, 0.3712], ["N", 0.0, 0.8333, 0.3712], ["N", 1.0, 0.3333, 0.3712], ["H", 0.3333, 1.0, 0.349], ["H", 0.1667, 0.1667, 0.349], ["H", 0.3333, 0.5, 0.349], ["H", 0.5, 0.8333, 0.349], ["H", 0.6667, 0.6667, 0.349], ["H", 0.6667, 0.1667, 0.349], ["H", 0.8333, 0.5, 0.349], ["H", 0.0, 0.8333, 0.349], ["H", 1.0, 0.3333, 0.349], ["Ga", 0.003, 0.5045, 0.0011], ["Ga", 0.1644, 0.8361, 0.9995], ["Ga", 0.9983, 0.0009, 0.9991], ["Ga", 0.1644, 0.3333, 0.9995], ["Ga", 0.3329, 0.6698, 0.0014], ["Ga", 0.3314, 0.1709, 0.9981], ["Ga", 0.4992, 0.5009, 0.0002], ["Ga", 0.6704, 0.8355, 0.9999], ["Ga", 0.5008, 0.0012, 0.0017], ["Ga", 0.6611, 0.3307, 0.0033], ["Ga", 0.8324, 0.6705, 0.9986], ["Ga", 0.8319, 0.1705, 0.9998], ["N", 0.1675, 0.6696, 0.0151], ["N", 0.3337, 0.0048, 0.0128], ["N", 0.164, 0.1676, 0.0135], ["N", 0.3313, 0.5008, 0.0132], ["N", 0.5017, 0.8339, 0.0145], ["N", 0.4957, 0.3338, 0.0151], ["N", 0.666, 0.6676, 0.014], ["N", 0.8327, 0.0046, 0.0136], ["N", 0.6666, 0.1675, 0.0152], ["N", 0.8331, 0.5021, 0.0128], ["N", 0.997, 0.8338, 0.0139], ["N", 0.0002, 0.3357, 0.0141], ["Ga", 0.167, 0.6674, 0.057], ["Ga", 0.333, 0.0011, 0.0559], ["Ga", 0.1662, 0.1665, 0.056], ["Ga", 0.3329, 0.4998, 0.0563], ["Ga", 0.5007, 0.8333, 0.0568], ["Ga", 0.4982, 0.3329, 0.0569], ["Ga", 0.6668, 0.6668, 0.0564], ["Ga", 0.8335, 0.0007, 0.0561], ["Ga", 0.6671, 0.1664, 0.0573], ["Ga", 0.8339, 0.5014, 0.0563], ["Ga", 0.9994, 0.8333, 0.0562], ["Ga", 0.0003, 0.3334, 0.0565], ["N", 0.0, 0.5, 0.0706], ["N", 0.1667, 0.8333, 0.0706], ["N", 0.0, 0.0, 0.0706], ["N", 0.1667, 0.3333, 0.0706], ["N", 0.3333, 0.6667, 0.0706], ["N", 0.3333, 0.1667, 0.0706], ["N", 0.5, 0.5, 0.0706], ["N", 0.6667, 0.8333, 0.0706], ["N", 0.5, 0.0, 0.0706], ["N", 0.6667, 0.3333, 0.0706], ["N", 0.8333, 0.6667, 0.0706], ["N", 0.8333, 0.1667, 0.0706], ["Ga", 0.0, 0.5, 0.1132], ["Ga", 0.1667, 0.8333, 0.1132], ["Ga", 0.0, 0.0, 0.1132], ["Ga", 0.1667, 0.3333, 0.1132], ["Ga", 0.3333, 0.6667, 0.1132], ["Ga", 0.3333, 0.1667, 0.1132], ["Ga", 0.5, 0.5, 0.1132], ["Ga", 0.6667, 0.8333, 0.1132], ["Ga", 0.5, 0.0, 0.1132], ["Ga", 0.6667, 0.3333, 0.1132], ["Ga", 0.8333, 0.6667, 0.1132], ["Ga", 0.8333, 0.1667, 0.1132], ["N", 0.1667, 0.6667, 0.1272], ["N", 0.3333, 1.0, 0.1272], ["N", 0.1667, 0.1667, 0.1272], ["N", 0.3333, 0.5, 0.1272], ["N", 0.5, 0.8333, 0.1272], ["N", 0.5, 0.3333, 0.1272], ["N", 0.6667, 0.6667, 0.1272], ["N", 0.8333, 1.0, 0.1272], ["N", 0.6667, 0.1667, 0.1272], ["N", 0.8333, 0.5, 0.1272], ["N", 0.0, 0.8333, 0.1272], ["N", 1.0, 0.3333, 0.1272], ["Ga", 0.1667, 0.6667, 0.1699], ["Ga", 0.3333, 1.0, 0.1699], ["Ga", 0.1667, 0.1667, 0.1699], ["Ga", 0.3333, 0.5, 0.1699], ["Ga", 0.5, 0.8333, 0.1699], ["Ga", 0.5, 0.3333, 0.1699], ["Ga", 0.6667, 0.6667, 0.1699], ["Ga", 0.8333, 1.0, 0.1699], ["Ga", 0.6667, 0.1667, 0.1699], ["Ga", 0.8333, 0.5, 0.1699], ["Ga", 0.0, 0.8333, 0.1699], ["Ga", 1.0, 0.3333, 0.1699], ["N", 0.0, 0.5, 0.1838], ["N", 0.1667, 0.8333, 0.1838], ["N", 0.0, 0.0, 0.1838], ["N", 0.1667, 0.3333, 0.1838], ["N", 0.3333, 0.6667, 0.1838], ["N", 0.3333, 0.1667, 0.1838], ["N", 0.5, 0.5, 0.1838], ["N", 0.6667, 0.8333, 0.1838], ["N", 0.5, 0.0, 0.1838], ["N", 0.6667, 0.3333, 0.1838], ["N", 0.8333, 0.6667, 0.1838], ["N", 0.8333, 0.1667, 0.1838], ["Ga", 0.0, 0.5, 0.2265], ["Ga", 0.1667, 0.8333, 0.2265], ["Ga", 0.0, 0.0, 0.2265], ["Ga", 0.1667, 0.3333, 0.2265], ["Ga", 0.3333, 0.6667, 0.2265], ["Ga", 0.3333, 0.1667, 0.2265], ["Ga", 0.5, 0.5, 0.2265], ["Ga", 0.6667, 0.8333, 0.2265], ["Ga", 0.5, 0.0, 0.2265], ["Ga", 0.6667, 0.3333, 0.2265], ["Ga", 0.8333, 0.6667, 0.2265], ["Ga", 0.8333, 0.1667, 0.2265], ["N", 0.1667, 0.6667, 0.2404], ["N", 0.3333, 1.0, 0.2404], ["N", 0.1667, 0.1667, 0.2404], ["N", 0.3333, 0.5, 0.2404], ["N", 0.5, 0.8333, 0.2404], ["N", 0.5, 0.3333, 0.2404], ["N", 0.6667, 0.6667, 0.2404], ["N", 0.8333, 1.0, 0.2404], ["N", 0.6667, 0.1667, 0.2404], ["N", 0.8333, 0.5, 0.2404], ["N", 0.0, 0.8333, 0.2404], ["N", 1.0, 0.3333, 0.2404], ["H", 0.3333, 1.0, 0.2627], ["H", 0.1667, 0.1667, 0.2627], ["H", 0.3333, 0.5, 0.2627], ["H", 0.5, 0.8333, 0.2627], ["H", 0.6667, 0.6667, 0.2627], ["H", 0.6667, 0.1667, 0.2627], ["H", 0.8333, 0.5, 0.2627], ["H", 0.0, 0.8333, 0.2627], ["H", 1.0, 0.3333, 0.2627], ["O", 0.7909, 0.9056, 0.8488], ["O", 0.795, 0.6544, 0.9582], ["O", 0.6907, 0.8728, 0.6504], ["O", 0.8414, 0.8618, 0.6931], ["Zr", 0.0255, 0.6971, 0.8804], ["O", 0.9292, 0.7586, 0.906], ["Zr", 0.4106, 0.6421, 0.8188], ["Zr", 0.6917, 0.6468, 0.6896], ["O", 0.5768, 0.8988, 0.7547], ["O", 0.1691, 0.6796, 0.9089], ["O", 0.9482, 0.4904, 0.864], ["O", 0.5184, 0.4887, 0.6545], ["O", 0.2219, 0.8339, 0.8641], ["O", 0.213, 0.9644, 0.7977], ["Zr", 0.5151, 0.3104, 0.6771], ["O", 0.5119, 0.8696, 0.9112], ["Zr", 0.3099, 0.9585, 0.6813], ["Zr", 0.9553, 0.2155, 0.7298], ["O", 0.1811, 0.5026, 0.702], ["O", 0.4242, 0.889, 0.7065], ["O", 0.4831, 0.1408, 0.9117], ["O", 0.4859, 0.1448, 0.7021], ["O", 0.1617, 0.3054, 0.7466], ["Al", 0.8317, 0.3415, 0.8871], ["Zr", 0.6809, 0.9392, 0.8783], ["O", 0.236, 0.4777, 0.8011], ["O", 0.5267, 0.2645, 0.8157], ["Zr", 0.8032, 0.7571, 0.8287], ["Al", 0.8343, 0.3047, 0.665], ["Zr", 0.7208, 0.8407, 0.7635], ["O", 0.6825, 0.5747, 0.8512], ["O", 0.9893, 0.274, 0.7916], ["O", 0.3317, 0.1625, 0.6525], ["Zr", 0.589, 0.0628, 0.7275], ["O", 0.1967, 0.3233, 0.6514], ["O", 0.6249, 0.3065, 0.9635], ["Zr", 0.5234, 0.838, 0.6762], ["O", 0.0414, 0.5124, 0.9605], ["O", 0.3623, 0.6604, 0.6513], ["Al", 0.299, 0.2743, 0.7352], ["Zr", 0.525, 0.5822, 0.8817], ["O", 0.1522, 0.339, 0.9577], ["O", 0.2364, 0.6223, 0.8452], ["O", 0.4998, 0.9604, 0.8619], ["O", 0.8404, 0.2159, 0.9601], ["O", 0.3626, 0.577, 0.9009], ["O", 0.9586, 0.5172, 0.7425], ["O", 0.831, 0.3484, 0.8125], ["Al", 0.0012, 0.3482, 0.9453], ["O", 0.6614, 0.8295, 0.9592], ["O", 0.9704, 0.9758, 0.9603], ["O", 0.1568, 0.8649, 0.6478], ["O", 0.5388, 0.9977, 0.9622], ["Zr", 0.0622, 0.9728, 0.7699], ["O", 0.3184, 0.3077, 0.6976], ["Al", 0.1751, 0.68, 0.947], ["O", 0.1927, 0.2466, 0.897], ["Zr", 0.0266, 0.5525, 0.7021], ["Zr", 0.8509, 0.6122, 0.752], ["O", 0.1525, 0.8093, 0.9612], ["O", 0.4565, 0.9555, 0.6509], ["O", 0.8807, 0.6407, 0.7033], ["Zr", 0.4934, 0.1349, 0.8692], ["O", 0.1478, 0.7656, 0.6959], ["O", 0.7019, 0.0121, 0.6982], ["O", 0.9122, 0.0291, 0.7499], ["Zr", 0.3223, 0.4946, 0.6786], ["O", 0.2334, 0.1027, 0.7477], ["O", 0.3416, 0.7028, 0.9605], ["O", 0.3956, 0.4651, 0.8452], ["O", 0.7276, 0.1475, 0.8941], ["O", 0.4923, 0.4799, 0.9603], ["O", 0.054, 0.269, 0.8534], ["O", 0.5113, 0.7397, 0.857], ["O", 0.0157, 0.7975, 0.7529], ["O", 0.3824, 0.8119, 0.804], ["O", 0.6775, 0.3087, 0.6528], ["O", 0.1634, 0.0171, 0.6929], ["Zr", 0.7061, 0.4253, 0.8265], ["O", 0.4332, 0.3394, 0.7608], ["Al", 0.16, 0.1604, 0.6728], ["O", 0.9849, 0.7607, 0.8406], ["O", 0.3258, 0.1501, 0.8576], ["Al", 0.0159, 0.2058, 0.8907], ["Al", 0.5263, 0.9538, 0.7872], ["O", 0.9821, 0.3311, 0.9073], ["Zr", 0.9998, 0.8265, 0.6792], ["O", 0.311, 0.1954, 0.959], ["Al", 0.8487, 0.0139, 0.673], ["Zr", 0.245, 0.2674, 0.8494], ["Zr", 0.3464, 0.7473, 0.8819], ["Al", 0.16, 0.3152, 0.7848], ["O", 0.8783, 0.3209, 0.7016], ["O", 0.6195, 0.4524, 0.7057], ["O", 0.006, 0.1521, 0.694], ["Zr", 0.6637, 0.4731, 0.9387], ["O", 0.7739, 0.3924, 0.9184], ["O", 0.6008, 0.7214, 0.7991], ["O", 0.68, 0.3125, 0.8643], ["O", 0.485, 0.0694, 0.7672], ["O", 0.7737, 0.1874, 0.752], ["O", 0.6747, 0.761, 0.9012], ["Zr", 0.0473, 0.4487, 0.8252], ["Al", 0.5108, 0.8328, 0.9477], ["Zr", 0.192, 0.7953, 0.8201], ["O", 0.7162, 0.6924, 0.7391], ["O", 0.5102, 0.6621, 0.6959], ["Zr", 0.6447, 0.166, 0.9341], ["O", 0.0036, 0.0188, 0.6506], ["O", 0.6824, 0.0477, 0.8054], ["Zr", 0.3847, 0.1711, 0.7841], ["O", 0.2089, 0.2072, 0.8039], ["O", 0.9715, 0.4744, 0.6541], ["O", 0.0644, 0.6117, 0.8041], ["O", 0.8787, 0.8753, 0.7927], ["O", 0.7767, 0.5768, 0.7942], ["Al", 0.8069, 0.2041, 0.7908], ["O", 0.8381, 0.1593, 0.6503], ["Zr", 0.8493, 0.8587, 0.9297], ["O", 0.828, 0.6879, 0.6517], ["O", 0.5109, 0.4238, 0.9077], ["O", 0.8877, 0.0309, 0.902], ["Zr", 0.3165, 0.3347, 0.9341]]}, "definitions": "The barrier for holes is the channel's valence edge less the insulator's, and that for electrons is the insulator's conduction edge less the channel's. By our own rule, the glass's valence edge passes over one filled level for every 20 anions, which in oxides usually puts it 0.2 to 0.7 eV under the highest, and with nitrogen can put it further. Its conduction edge passes over up to as many empty levels that are spread over fewer than ten atoms.", "notes_on_the_results": {"known_limit": "Against 12 measured cases on GaN and SiC, ten of this method's conduction edges were within about 0.8 eV, as often high as low. MgO's was about 3 eV too low, and that of an oxide of Al and Ti 1.5 eV too high. So a change in the barrier for electrons between insulators was no better than predicting none. "}, "run_times": ["r²SCAN and HSE06 on the channel's crystal (4 atoms): 11 s on 16 vCPUs (Intel Xeon).", "melt, quench and vibrations of the glass with PET-MAD, 6 runs (114 atoms): 1,701 to 1,749 s each on 4 vCPUs (AMD EPYC).", "r²SCAN relaxation of the glass in the DFT code, 6 runs (114 atoms): 88 to 669 s each on 16 vCPUs (AMD EPYC).", "levels of the glass in the DFT code, once with HSE06 and twice with dielectric-dependent PBE0, 6 runs (114 atoms): 209 to 320 s each on 16 vCPUs (AMD EPYC).", "melt and quench of the insulator on the channel with PET-MAD, 10 runs (291 atoms): 603 to 2,010 s each on 16 vCPUs (AMD EPYC, Intel Xeon).", "r²SCAN relaxation of the stack in the DFT code, 10 runs (381 atoms): 273 to 712 s each on 16 vCPUs (AMD EPYC)."]}